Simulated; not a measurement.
{"formula": "ZrMoAl6", "space_group": "P4/mmm", "property": "orbital make-up of the electronic states", "method": {"name": "r²SCAN, with Löwdin's projections of the states", "program": "our DFT code", "known_error": "In our tests on 61 crystals, our DFT code and VASP agreed within 0.05 eV on a centre and 1 point on a share nine times in ten, but another choice of orbitals often changes a share by 10 to 60% of itself, and typically moves a centre by 0.1 eV, or by 0.3 for an early metal's d and 0.7 for a metal's p."}, "notes": ["Our DFT code projects the states on free atoms' orbitals, made orthogonal by Löwdin's method, and our own script averages over energy, so counts and shares are approximate.", "A shell's centre is the mean energy of the middle 80% of its filled states, over all its element's atoms, and its marks are the means around their 10% and 90% points. Its count includes its share of the bonds, so a formally empty shell has one too.", "Energies are from the Fermi level, and states are counted down to −17 eV. A shell may have gaps between its marks, so its centre is a mean and needn't be a level. Weight in a distant band can pull a mark far out, and the centre too.", "Densities of states are of both spins, and are converged to about 5%, except beside narrow peaks and in dips. Those at the Fermi level are averaged over about 0.1 eV, so beside a steep edge they take in its tail.", "The rest of the states lies in shells that aren't named, such as most elements' outer s, or in no orbital, as between the atoms. Most metals' empty p shells aren't projected on, so their neighbours' counts and shares take in part of that weight."], "values": {"filled_shells": {"Zr 4d": {"electrons_per_atom": 3.7, "centre_eV": -2.19, "lower_mark_eV": -5.5, "upper_mark_eV": -0.6}, "Mo 4d": {"electrons_per_atom": 5.7, "centre_eV": -2.63, "lower_mark_eV": -5.5, "upper_mark_eV": -1.0}, "Al 3p": {"electrons_per_atom": 2.1, "centre_eV": -3.98, "lower_mark_eV": -8.1, "upper_mark_eV": -1.4}}, "states_at_the_fermi_level_per_eV_per_atom": 0.29, "mean_states_per_eV_per_atom_in_ranges_from_the_fermi_level": {"−1.5 to 0 eV": 0.34, "−0.3 to 0 eV": 0.23, "0 to 0.3 eV": 0.35, "0 to 1.5 eV": 0.41}, "shares_at_the_fermi_level_percent": {"Zr 4d": 32, "Mo 4d": 31, "Al 3p": 29, "the rest": 8}, "states_at_the_fermi_level_per_eV_per_atom_of_its_element": {"Zr 4d": 0.76, "Mo 4d": 0.73, "Al 3p": 0.11}}, "structure": {"cell": {"a": 3.858, "c": 8.609}, "sites": [["Zr", "1a", 0, 0, 0], ["Mo", "1d", 0.5, 0.5, 0.5], ["Al", "1b", 0, 0, 0.5], ["Al", "1c", 0.5, 0.5, 0], ["Al", "4i", 0, 0.5, 0.2564]], "relaxed_in": "r²SCAN", "starting_structure": "a calculated one from the Materials Project"}, "ground_state": {"method": "r²SCAN", "program": "our DFT code", "energy_above_hull_meV_per_atom": 27, "magnetic_order": "none"}, "notes_on_the_results": {"notes": ["Within 1.5 eV of the Fermi level the density of states, per eV and atom and averaged over about 0.1 eV, is highest (0.69) at the lower end of that range. Within 1.5 eV of the Fermi level it is lowest (0.17) at −0.40 eV."]}, "run_times": {"this_property": ["Our DFT code, r²SCAN single point with density of states (8 atoms, 324 k-points, 2,312-point k-mesh for the density of states): 7 s on 16 vCPUs (AMD EPYC)."]}}